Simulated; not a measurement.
{"fragment": "H2", "formula": "H2", "covered_by": "I*, 7 in the cell, or 6.2 a nm²", "face": "Mo(110)", "about": "Part of a network of reactions for the thermal atomic layer deposition of Mo on itself. The slab was cut from the crystal at rev-vdW-DF2's lattice (a = 3.149 Å), and is 6.7 Å thick, with its lowest 50% of atoms held. In rev-vdW-DF2's tests of this slab with Cl, CO and an adatom, a finer k-mesh than the energies' moved an energy of adsorption by up to 0.03 eV (1.5%), a wider cell (where the site was the same) by 0.02 eV (0.8%), and more held layers by 0.02 eV (0.9%), where the percentages are of those energies' mean size. ", "method": "Plane-wave PAW DFT in our DFT code. rev-vdW-DF2 made the structures and vibrations, from starts that learned potentials proposed, and r²SCAN+rVV10, optB88-vdW and RPBE are single points on those structures. optB88-vdW is close kin to rev-vdW-DF2, so their agreement shows little. RPBE has no dispersion, so it binds large fragments too weakly, to the slab and to each other. A star marks what is adsorbed. Energies are electronic, with no zero-point energy unless they say so. PET-MAD ran with D3 dispersion. The slab is Mo64, with its lowest 32 atoms held, in a cell of 1.12 nm² by 25 Å, with a dipole correction. Its k-mesh is 2×2 shifted for structures and 3×3 for energies, which are extrapolated from a Gaussian smearing of 0.2 eV. Each energy had a search for lower electronic states. rev-vdW-DF2's also tested for a magnet, and the other methods have spin only where it found one. In a bond or a structure the slab's atoms are marked (s) and the layer's (l), and z is from the slab's highest atom under the layer alone. Atoms count as bonded within 1.22 times the sum of their covalent radii plus 0.1 Å, and hollows of different stacking aren't told apart. Wavenumbers are with the slab held still, so by the reduced mass the stretch of a bond to one of its atoms is too low, by up to about half where that atom is much the lighter. The layer is held still too, so the stretch of a heavy atom's bond to one of its light atoms can be several times too low. The layer's copies are spectators, and whatever the equation names is added to them. Every structure has that same count, which stay whole on the slab but are arranged anew, and its energy is taken against the layer alone, as its own search arranged it, which needn't be the lowest way. What is added can squeeze the spectators into the rest of a small cell, which can cost more than on a wide face at this coverage. Only a metal atom that is added, bare or in a complex, may bond to spectators, and not if one of its ligands is their like. Any other bond to one counts as another species, and so as another step. Whether such a layer would form, or last at a process's temperature, isn't tested here.", "the_layer_alone_in_rev-vdW-DF2": {"copies_by_their_bonds": {"I to 3 Mo": 6, "I to 4 Mo": 1}}, "known_errors": ["Against 9 binding energies of H, O and small molecules on Ru, Rh and Ir, derived from measurements, the mean absolute error was 0.33 eV (29% of the mean size) in rev-vdW-DF2, 0.49 (43%) in r²SCAN+rVV10, 0.33 (29%) in optB88-vdW and 0.29 (25%) in RPBE. In rev-vdW-DF2, all of them were too strong. RPBE's error is mostly that of NH₃ and two alkanes, which it binds too weakly or not at all. In rev-vdW-DF2, 7 differences between them of over 0.2 eV (0.61 on average) were 25% off, and 100% had the right sign. So rev-vdW-DF2 missed our pass mark (0.2 eV and 25%, with differences under 50% off and 85% right in sign). Trends between faces are barely tested. No measured case had a halogen, a precursor or a large ligand, or was on Mo or a compound.", "That check is of clean faces. Among spectators only two values were checked, water's binding among O on Ru and CO's barrier to burning among O on Rh (with 0.44 of a layer, against the measured 0.5), and the mean absolute error was 0.18 eV (20% of the mean size) in rev-vdW-DF2, 0.33 (37%) in r²SCAN+rVV10, 0.18 (21%) in optB88-vdW and 0.27 (30%) in RPBE. These are too few for a pass.", "A lower arrangement may exist. A fragment that is no step's reactant has seldom had such a start.", "Of 161 random states and tops on covered faces, a search twice as long from another seed found one lower by over 0.1 eV for 29 (18%), by 1.12 eV at most, and only a higher one for 25. It found one for 1 of the 2 that had none.", "In 14 random cases with no spin in the narrower cells, VASP's r²SCAN+rVV10 gave the saddles' heights over their two ends within 0.008 eV of this program's on average (1.0% of their mean size), and 0.04 eV at worst."], "search": "The learned potential PET-MAD relaxed 56 starts, and then 32 changes to the lowest. The starts brought the free molecule down onto the layer or into a hole in it, or took its poses from the clean face, so a lower form may lie behind a barrier. Some were set aside, as it broke up (4 starts); it left the surface (4 starts). Another learned potential relaxed the lowest again. DFT relaxed 4 of the proposed structures.", "reaction": "H2(g) → H2*", "its_energy_eV": {"covered": {"rev-vdW-DF2": -0.18, "r²SCAN+rVV10": -0.24, "optB88-vdW": -0.12, "RPBE": 0.12, "range": "0.36 eV, 218% of their mean size (0.12 eV without RPBE)", "signs": "differ, but only by RPBE's"}, "clean": {"rev-vdW-DF2": -0.4, "r²SCAN+rVV10": -0.49, "optB88-vdW": -0.35, "RPBE": -0.21}}, "rise_from_the_clean_face_eV": {"rev-vdW-DF2": 0.22, "r²SCAN+rVV10": 0.25, "optB88-vdW": 0.23, "RPBE": 0.33, "range": "0.11 eV, 43% of their mean size (0.03 eV without RPBE)", "signs": "agree"}, "entrance": "PET-MAD pressed the molecule through the layer onto the slab and lifted it off in several ways, and DFT relaxed only the highest point of the lowest one or two, with the height of its centre held and springs that keep its bonds from stretching far, which can raise it. A point whose layer then moved by over 0.8 Å is passed over, so the easiest way in may be lower. It lay 4.2 Å from the slab, and at 0.09 eV against the free molecule in rev-vdW-DF2. So no clear barrier over the gas was seen, but the potential may hide one further in.", "in_rev-vdW-DF2": {"bonded": "H to 1 Mo (×2)", "bonded_on_the_clean_face": "H to 1 Mo (×2)", "bonds_to_the_slab_Å": {"H1–Mo(s)": [1.91], "H2–Mo(s)": [1.92]}, "own_bonds_Å": {"H1–H2": 0.86}, "bader_charge_e": -0.14, "bader_charges_e": {"H1": -0.08, "H2": -0.06}, "work_function_eV": {"the_layer_alone": 4.12, "with_it": 4.07}, "wavenumbers_cm-1": "211 276 399 824 1479 2666", "to_the_nearest_spectators_Å": ["H1–I(l) 3.25", "H1–I(l) 3.33", "H1–I(l) 3.34"], "structure_Å": "H1 0.00 0.00 1.74; H2 0.69 -0.50 1.63; Mo(s) 0.13 -0.10 -0.16; I(l) -2.62 1.85 2.25; I(l) 0.94 3.16 2.26; I(l) -2.66 -1.94 2.26"}, "doubts": ["Some of these results are doubtful; see the notes after them."], "notes_on_the_results": {"doubts": ["On PET-MAD 17 of 40 starts of H2* on the clean face broke up, so it may split as it lands. Its state is only the lowest that stayed whole."]}, "run_times": ["a search for a fragment's layers with the learned potential PET-MAD (74 atoms): 528 s on 16 vCPUs (AMD EPYC).", "anneals by molecular dynamics, and relaxations with a learned potential, and not DFT (71 atoms): 73 s on one shared H100.", "relaxations with a learned potential, and not DFT, 2 runs (71 to 73 atoms): 1 to 2 s each on one shared H100.", "rev-vdW-DF2 relaxation of a slab in our DFT code, 9 runs (71 to 73 atoms): 49 to 801 s each on 16 vCPUs (AMD EPYC, Intel Xeon).", "rev-vdW-DF2 single point on a slab in our DFT code, with a search for lower electronic states, 5 runs (71 to 73 atoms): 24 to 372 s each on 16 vCPUs (AMD EPYC).", "a search for a fragment's poses with the learned potential PET-MAD (66 atoms): 113 s on 16 vCPUs (AMD EPYC).", "a search for a fragment's poses among spectators with the learned potential PET-MAD (73 atoms): 261 s on 16 vCPUs (AMD EPYC).", "r²SCAN+rVV10 single point on a slab in our DFT code, with a search for lower electronic states, 3 runs (71 to 73 atoms): 271 to 562 s each on 16 vCPUs (AMD EPYC, Intel Xeon).", "optB88-vdW single point on a slab in our DFT code, with a search for lower electronic states, 3 runs (71 to 73 atoms): 50 to 285 s each on 16 vCPUs (AMD EPYC, Intel Xeon).", "RPBE single point on a slab in our DFT code, with a search for lower electronic states, 3 runs (71 to 73 atoms): 38 to 128 s each on 16 vCPUs (AMD EPYC, Intel Xeon).", "rev-vdW-DF2 force constants of an adsorbate by finite differences in our DFT code (73 atoms): 332 s on 16 vCPUs (Intel Xeon).", "rev-vdW-DF2 relaxation with a molecule's height held in our DFT code, with the learned potential PET-MAD choosing the steps, 2 runs (73 atoms): 106 to 198 s each on 16 vCPUs (Intel Xeon)."]}